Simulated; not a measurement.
{"formula": "C5H3N2S2", "space_group": "P2_1", "property": "electric field gradients and quadrupole couplings", "method": {"name": "r²SCAN+rVV10", "program": "dft", "known_error": "In our tests on 74 crystals, none a known magnet or with a U, 83 quadrupole couplings lay typically 10% from the measured ones, but small ones can be far off, and in four salts with nearly degenerate d orbitals Fe's Mössbauer splittings were mostly 1.6 to 3 times too large."}, "notes": ["The gradients are for atoms at rest. Vzz is the tensor's principal value of largest size. A coupling is the size of eQVzz/h, for the isotope's tabulated quadrupole moment Q (Stone, IAEA, INDC(NDS)-0833, 2021). A site's number counts its element's sites in the structure's order.", "The gradients are those of the magnetic state, whose order, uneven filling of the orbitals or slight distortion can give a site a gradient or an asymmetry that the structure's symmetry forbids. Where it makes a site's atoms differ, the largest is given. An NQR line leaves out the hyperfine field of that order, which would split it.", "Our tests had no ²H, and no ¹⁴N in a molecule. Where water or a CH₃, NH₃ or NH₄ group turns, a measured coupling is an average, and can be far smaller.", "The remaining notes are on the crystal's structure and ground state.", "A measured crystal that otherwise matches it is reported with a distortion to a lower symmetry, which the calculated one lacks.", "r²SCAN+rVV10 can choose the wrong magnetic order, or give one to a crystal that really has none."], "caution": "Some of these results are doubtful; see the notes after them.", "values": {"sites": {"C1": {"Vzz_1e21_V_per_m2": 3.05, "asymmetry": 0.34}, "C2": {"Vzz_1e21_V_per_m2": -2.09, "asymmetry": 0.4}, "C3": {"Vzz_1e21_V_per_m2": 2.91, "asymmetry": 0.05}, "C4": {"Vzz_1e21_V_per_m2": -1.44, "asymmetry": 0.79}, "C5": {"Vzz_1e21_V_per_m2": 2.79, "asymmetry": 0.81}, "H1": {"Vzz_1e21_V_per_m2": 2.94, "asymmetry": 0.05, "isotope": "2H", "quadrupole_coupling_size_MHz": 0.203, "highest_NQR_line_MHz": 0.155}, "H2": {"Vzz_1e21_V_per_m2": 2.89, "asymmetry": 0.04, "isotope": "2H", "quadrupole_coupling_size_MHz": 0.2, "highest_NQR_line_MHz": 0.152}, "H3": {"Vzz_1e21_V_per_m2": 2.72, "asymmetry": 0.08, "isotope": "2H", "quadrupole_coupling_size_MHz": 0.188, "highest_NQR_line_MHz": 0.145}, "N1": {"Vzz_1e21_V_per_m2": 8.11, "asymmetry": 0.14, "Vzz_axis": "at 33° to its shortest bond (to S)", "isotope": "14N", "quadrupole_coupling_size_MHz": 4.01, "highest_NQR_line_MHz": 3.15}, "N2": {"Vzz_1e21_V_per_m2": -8.98, "asymmetry": 0.06, "Vzz_axis": "at 60° to its shortest bond (to C)", "isotope": "14N", "quadrupole_coupling_size_MHz": 4.44, "highest_NQR_line_MHz": 3.39}, "S1": {"Vzz_1e21_V_per_m2": 20.6, "asymmetry": 0.66, "isotope": "33S", "quadrupole_coupling_size_MHz": 34.6, "highest_NQR_line_MHz": 18.6}, "S2": {"Vzz_1e21_V_per_m2": 20.3, "asymmetry": 0.68, "isotope": "33S", "quadrupole_coupling_size_MHz": 34.1, "highest_NQR_line_MHz": 18.3}}}, "structure": {"cell": {"a": 3.464, "b": 14.319, "c": 5.787, "beta": 104.62}, "sites": [["C", "2a", 0.0175, 0.9663, 0.6016], ["C", "2a", 0.073, 0.8723, 0.661], ["C", "2a", 0.1139, 0.0305, 0.7866], ["C", "2a", 0.224, 0.8484, 0.9037], ["C", "2a", 0.2633, 0, 0.0202], ["H", "2a", 0.0737, 0.1043, 0.7493], ["H", "2a", 0.0969, 0.4882, 0.5817], ["H", "2a", 0.3391, 0.05, 0.1661], ["N", "2a", 0.1094, 0.692, 0.6696], ["N", "2a", 0.3206, 0.9097, 0.0809], ["S", "2a", 0.02, 0.2772, 0.5273], ["S", "2a", 0.2666, 0.7277, 0.9477]], "relaxed_in": "r²SCAN+rVV10", "starting_structure": "a measured one from the Crystallography Open Database"}, "ground_state": {"method": "r²SCAN+rVV10", "program": "dft", "energy_above_hull_meV_per_atom": 342, "magnetic_order": "antiferromagnetic"}, "notes_on_the_results": {"notes": ["By Löwdin's projections, N1's p orbital along the axis of Vzz holds 1.07 electrons, and the two across it 1.50 each on average; N2's p orbital along the axis of Vzz holds 1.60 electrons, and the two across it 1.15 each on average. These counts move charge from anions to cations, so they compare only between sites with like neighbours, and to about 0.03 electron. In our tests such counts followed large changes of a gradient, but not always those of about 10%.", "Where the asymmetry is near 1, Vzz's sign and axis say little.", "The remaining notes are on the crystal's structure and ground state.", "Its volume ends 7% smaller than in the measured structure from which it began. The calculation leaves out thermal and zero-point expansion.", "The crystal's relaxation began in space group P2_1 with 48 atoms in the primitive cell, and ended within 0.03 Å of a smaller cell in that group.", "Where a spin is spread over several atoms, as here, the gap in r²SCAN+rVV10 was typically about half of HSE06's in our tests."]}, "run_times": {"this_property": ["r²SCAN+rVV10 single point with electric field gradients (48 atoms, 80 k-points, spin-polarised): 2.2 min on 16 vCPUs (Intel Xeon).", "r²SCAN+rVV10 single point (48 atoms, 80 k-points, spin-polarised): 3.4 min on 16 vCPUs (Intel Xeon).", "Together these used 90 vCPU-minutes."]}}